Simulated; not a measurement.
{"formula": "Pb2Np3S8", "space_group": "C2/m", "property": "magnetic ground state among collinear orders", "method": {"name": "r²SCAN+rVV10", "program": "dft", "known_error": "On compounds of Ce, Yb and the actinides in our tests, it told rightly whether a magnet has a net moment or is an antiferromagnet in 29 of 41, and gave moments to 30 of 43 that have no magnetic order."}, "notes": ["The moments are spins alone, and a site's is that within a sphere whose radius is about 0.4 of its atom's shortest bond.", "A label such as Np1 counts that element's sites, in the structure's order.", "The values with spin–orbit coupling rest on a further run, with no atom moved and the spins started along c. All the others leave it out. A small change in an actinide's spin doesn't show that the coupling matters little.", "A partly filled 5f shell has several states in r²SCAN, and a calculation can end in one that is up to 0.1 eV per atom above the lowest, with another gap and another ranking of the magnetic orders.", "The moments on neptunium are the spins alone, without the orbital moment, which opposes the spin and is usually as large or larger. The real moments on neptunium, and their order, may be quite different, or they may vanish.", "The fillings of the 5f orbitals in these states weren't compared, so some of the difference between them may not be a coupling of the spins.", "r²SCAN puts the filled 5f levels of neptunium too high and the empty ones too low, so the real gap may be much wider than r²SCAN's."], "caution": "Some of these results are doubtful; see the notes after them.", "values": {"magnetic_order": "antiferromagnetic", "kind_of_order_is_decided_in_this_method": true, "net_moment_μB_per_formula_unit": 0.0, "site_moments_μB": {"Np1": [2.92, -2.92], "Np2": [2.9, -2.9], "S2": [0.06, -0.06], "S3": [0.06, -0.06, 0.0]}, "with_spin_orbit": {"sizes_of_spin_moments_μB": {"Np": 2.74}}, "without_it_on_the_same_k_points": {"sizes_of_spin_moments_μB": {"Np": 2.91}}, "list_of_orders": [{"order": "the ground state's order (spins opposed in none of the Np2–Np2 pairs at 3.86 Å, half of the Np1–Np2 pairs at 4.00 Å and none at 7.02 Å)", "energy_meV_per_magnetic_atom": -125}, {"order": "spins opposed in none of the Np2–Np2 pairs at 3.86 Å, all of the Np1–Np2 pairs at 4.00 Å and none at 7.02 Å", "energy_meV_per_magnetic_atom": -119}, {"order": "spins opposed in none of the Np2–Np2 pairs at 3.86 Å, all of the Np1–Np2 pairs at 4.00 Å and all at 7.02 Å", "energy_meV_per_magnetic_atom": -119}, {"order": "spins opposed in all of the Np2–Np2 pairs at 3.86 Å, half of the Np1–Np2 pairs at 4.00 Å and half at 7.02 Å", "energy_meV_per_magnetic_atom": -119}, {"order": "parallel spins", "energy_meV_per_magnetic_atom": 0}]}, "structure": {"cell": {"a": 14.085, "b": 8.028, "c": 6.882, "beta": 109.22}, "sites": [["Pb", "4i", 0.2691, 0, 0.841], ["Np", "2a", 0, 0, 0], ["Np", "4h", 0, 0.2582, 0.5], ["S", "4i", 0.1071, 0, 0.4088], ["S", "4i", 0.3846, 0, 0.5536], ["S", "8j", 0.1139, 0.2294, 0.9004]], "relaxed_in": "r²SCAN+rVV10", "starting_structure": "a calculated one from the Alexandria database"}, "ground_state": {"method": "r²SCAN+rVV10", "program": "dft", "energy_above_hull_meV_per_atom": 95}, "notes_on_the_results": {"notes": ["By their coarse meshes of k-points, the list's energies can be several meV off.", "Spins are parallel out to 3.88 Å, and opposed in half of the Np1–Np2 pairs at 4.02 Å and in all of the Np2–Np2 pairs at 4.15 Å. The spins form (1 1 −1) layers 1.2 to 2.7 Å apart, three up and three down.", "This is the lowest state found from 14 collinear starts. The list's distances and energies, per Np, are from rougher runs with fewer k-points, on the structure relaxed from parallel spins. With the two compared states relaxed and with the full k-points, this state lies 22 meV per Np below parallel spins. The list leaves out further states, from −114 up. In the list, the state at 0 is a metal.", "The list's differences are far larger than the final runs', so its states probably have other fillings of the orbitals, and those differences aren't couplings of the spins."]}}